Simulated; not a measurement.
{"step": "CH2C(CH2)NCHC* → CH2C(CH2)N* + CHC*", "face": "δ-Ni₂Si(100)", "about": "Part of a network of reactions for the thermal atomic layer deposition of Ni2Si on itself. The slab was cut from the crystal at rev-vdW-DF2's lattice (a = 5.016, b = 3.715, c = 7.040 Å), and is 6.9 Å thick, with its lowest 44% of atoms held and Ni outermost. In rev-vdW-DF2 it had the lowest surface energy, by only 1 to 3%, of 57 endings of 9 low-index faces that aren't polar, each in its smallest cell, at chemical potentials midway between those of the film's equilibria with its two neighbouring solids. In rev-vdW-DF2's tests of this slab with Cl, CO and an adatom, a finer k-mesh than the energies' moved an energy of adsorption by up to 0.007 eV (0.5%), a wider cell (where the site was the same) by 0.009 eV (0.7%), and more held layers by 0.07 eV (5.0%), where the percentages are of those energies' mean size. The film is taken to be this form of the crystal, though it may grow in another, or be amorphous.", "method": "Plane-wave PAW DFT in our DFT code. rev-vdW-DF2 made the structures and vibrations, from starts that learned potentials proposed, and r²SCAN+rVV10, optB88-vdW and RPBE are single points on those structures. optB88-vdW is close kin to rev-vdW-DF2, so their agreement shows little, and RPBE has no dispersion, so it binds large fragments too weakly. A star marks what is adsorbed. Each fragment is alone in its cell on a clean face, where a film that grows is crowded and rough. Energies are electronic, with no zero-point energy unless they say so. The slab is Ni48Si24, with its lowest 32 atoms held, in a cell of 1.05 nm² by 22.5 Å, with a dipole correction. Its k-mesh is 2×2 shifted for structures and 3×3 for energies, which are extrapolated from a Gaussian smearing of 0.2 eV. Each energy had a search for lower electronic states. rev-vdW-DF2's also tested for a magnet, and the other methods have spin only where it found one. Wavenumbers are with the slab held still, so by the reduced mass the stretch of a bond to one of its atoms is too low, by up to about half where that atom is much the lighter. Reactants and products are each at their lowest found, and apart, from runs that aren't among those timed here. Atoms count as bonded within 1.22 times the sum of their covalent radii plus 0.1 Å, and hollows of different stacking aren't told apart.", "search": "The learned potential PET-MAD began 18 scans and 40 guesses with the bonds half made, and refined the lowest, which it also tried at 24 other places. Another learned potential climbed from 32 copies of the lowest tops. DFT tried 4 of the lowest paths, and a lower one may exist. Moves between sites and conformers are taken to be faster than the step. One calculator jumped between all these structures, which is the likely cause of any warning on its trajectory's energy.", "known_errors": ["Against 15 barriers of small molecules on Ru, Rh, Ir and NiAl, derived from measurements (three are those of functionals that match molecular beams, one of them RPBE), the mean absolute error was 0.41 eV (46% of the mean size) in rev-vdW-DF2, 0.50 (55%) in r²SCAN+rVV10, 0.35 (39%) in optB88-vdW and 0.16 (18%) in RPBE. On average rev-vdW-DF2 put the 7 from the gas 0.56 eV (77%) too low, the 5 splittings on the surface 0.29 eV (31%) too low and the 3 recombinations 0.28 eV (22%) too high. In rev-vdW-DF2, 29 differences between them of over 0.2 eV (0.87 on average) were 58% off, and 86% had the right sign. So rev-vdW-DF2 missed our pass mark (0.2 eV and 25%, with differences under 50% off and 85% right in sign). RPBE met it. Trends between faces are barely tested. No measured case had a halogen, a precursor or a large ligand, or was on Mo or a silicide.", "A random 162 steps were searched again on PET-MAD alone, about three times as hard and from another seed. In rev-vdW-DF2 its top was over 0.1 eV lower (about 14% of a typical barrier) in 24, and that much higher in 11. Only 10 of the lower ones were converged saddles that lead to the products, and those were at most 0.5 eV lower.", "As a test of the program alone, VASP made r²SCAN+rVV10 single points on the same structures for 1099 steps of smaller fragments without spin. Its barriers differed from our DFT code's by a mean 0.004 eV (0.6% of their mean size), and by at most 0.03."], "outcome": "The top is a saddle that was converged on DFT's forces, with a negative curvature along its mode. DFT relaxations from its two sides gave the structures before and after it. Those could stop at 0.05 eV/Å, so either may be a shelf and no true minimum.", "top_above_the_reactants_eV": {"rev-vdW-DF2": 1.34, "r²SCAN+rVV10": 1.37, "optB88-vdW": 1.34, "RPBE": 1.18, "range": "0.19 eV, 15% of their mean size (0.03 eV without RPBE)"}, "reaction_energy_eV": {"rev-vdW-DF2": 0.18, "r²SCAN+rVV10": 0.13, "optB88-vdW": 0.18, "RPBE": -0.05, "range": "0.23 eV, 170% of their mean size (0.05 eV without RPBE)", "signs": "differ, but only by RPBE's"}, "rates": {"about": "By transition-state theory, at kT/h over the highest in free energy of the top and the two sides, with no tunnelling, diffusion or count of equivalent paths. Where two fragments meet, a constant is per site, and is to be multiplied by both coverages. The adsorbate's atoms vibrate harmonically on a rigid slab, with imaginary modes and those under 50 cm⁻¹ raised to that, which understates the entropy of what is loosely bound.", "°C": [200, 300, 400], "forward": {"rev-vdW-DF2_zero_point_change_to_the_top_eV": -0.1, "rev-vdW-DF2_prefactor_over_the_top_at_300_°C_per_s": "1.6e+13", "log10_rate_constant_per_s": {"rev-vdW-DF2": [-0.1, 2.3, 4.0], "r²SCAN+rVV10": [-0.5, 2.0, 3.7], "optB88-vdW": [-0.2, 2.3, 4.0], "RPBE": [1.6, 3.7, 5.2], "range": [2.1, 1.7, 1.5], "range_without_RPBE": [0.4, 0.3, 0.3]}}, "backward": {"rev-vdW-DF2_zero_point_change_to_the_top_eV": -0.01, "rev-vdW-DF2_prefactor_over_the_top_at_300_°C_per_s": "1.9e+12", "log10_rate_constant_per_s": {"rev-vdW-DF2": [0.1, 2.2, 3.7], "r²SCAN+rVV10": [-0.9, 1.4, 3.0], "optB88-vdW": [0.0, 2.2, 3.7], "RPBE": [-0.7, 1.5, 3.1], "range": [1.0, 0.8, 0.7], "range_without_RPBE": [1.0, 0.8, 0.7]}}}, "in_rev-vdW-DF2": {"apart": {"CH2C(CH2)NCHC*": "C to 3 Ni and 1 Si; N to 1 Si; C to 1 Ni (×3)", "CH2C(CH2)N*": "C to 1 Ni (×2); N to 2 Ni and 1 Si", "CHC*": "C to 2 Ni; C to 1 Ni"}, "along_the_path": {"before": {"eV_against_the_top_on_the_structures_mesh": -0.79, "parting_C2–N4_Å": 1.41, "bonded": "C to 2 Ni and 1 Si; C to 1 Ni (×3); N to 2 Ni"}, "top": {"eV_against_the_top_on_the_structures_mesh": 0.0, "parting_C2–N4_Å": 1.98, "bonded": "C to 2 Ni and 1 Si; C to 1 Ni (×3); N to 2 Ni"}, "after": {"eV_against_the_top_on_the_structures_mesh": -0.98, "parting_C2–N4_Å": 3.05, "bonded": "C to 1 Ni (×4); N to 2 Ni and 1 Si"}}, "at_the_top": {"bonds_to_the_slab_Å": {"C1–Ni(s)": [1.91, 2.16], "C1–Si(s)": [2.0], "C2–Ni(s)": [1.95], "N4–Ni(s)": [1.95, 1.96], "C6–Ni(s)": [2.04], "C9–Ni(s)": [2.04]}, "own_bonds_Å": {"C1–C2": 1.32, "N4–C5": 1.38, "C5–C6": 1.44, "C5–C9": 1.46}, "bader_charge_e": -1.5, "bader_charges_e": {"C1": -0.72, "C2": -0.12, "N4": -0.96, "C5": 0.37, "C6": -0.16, "C9": -0.15}, "work_function_eV": {"clean": 4.95, "with_it": 4.58}, "d_band_centre_of_the_bonded_atoms_when_clean_eV": -1.45, "largest_move_of_a_slab_atom_Å": 0.63, "wavenumbers_cm-1": "347i 125 188 227 271 307 334 358 370 379 457 503 565 619 657 671 712 850 876 908 933 976 1022 1229 1263 1402 1417 1439 2976 2991 3058 3085 3166", "structure_Å": "C1 0.00 0.00 0.94; C2 -0.81 0.69 1.73; H3 -1.16 0.75 2.75; N4 -1.17 2.52 1.04; C5 -2.17 3.34 1.52; C6 -3.48 2.85 1.88; H7 -3.58 1.77 2.01; H8 -4.05 3.45 2.59; C9 -1.92 4.78 1.53; H10 -0.86 5.04 1.60; H11 -2.55 5.35 2.22; Si(s) 0.62 0.74 -0.81; Ni(s) 0.93 -1.45 0.11; Ni(s) -1.71 0.94 0.01; Ni(s) -0.02 2.95 -0.47; Ni(s) -4.26 3.50 0.11; Ni(s) -2.55 5.38 -0.32"}}, "notes_on_the_results": {"doubts": ["CH2C(CH2)NCHC* moves an atom of the slab by 0.78 Å, so it doesn't simply lie on the face as that was cut."]}, "run_times": ["a search for a fragment's poses with the learned potential PET-MAD (83 atoms): 813 s on 16 vCPUs (Intel Xeon).", "a search for a step's saddles with the learned potential PET-MAD (83 atoms): 1,103 s on 16 vCPUs (AMD EPYC).", "rev-vdW-DF2 search for a saddle and its ends in our DFT code, with the learned potential PET-MAD choosing the steps, 2 runs (83 atoms): 491 to 950 s each on 16 vCPUs (AMD EPYC, Intel Xeon).", "rev-vdW-DF2 relaxation of a slab in our DFT code (72 atoms): 23 s on 16 vCPUs (AMD EPYC).", "rev-vdW-DF2 single point on a slab in our DFT code, with a search for lower electronic states, 3 runs (72 to 83 atoms): 21 to 337 s each on 16 vCPUs (AMD EPYC, Intel Xeon).", "r²SCAN+rVV10 single point on a slab in our DFT code, with a search for lower electronic states, 2 runs (72 to 83 atoms): 89 to 458 s each on 16 vCPUs (AMD EPYC, Intel Xeon).", "optB88-vdW single point on a slab in our DFT code, with a search for lower electronic states, 2 runs (72 to 83 atoms): 32 to 64 s each on 16 vCPUs (AMD EPYC).", "RPBE single point on a slab in our DFT code, with a search for lower electronic states, 2 runs (72 to 83 atoms): 26 to 45 s each on 16 vCPUs (AMD EPYC).", "searches for saddles and their ends with a learned potential, and not DFT (83 atoms): 24 s on one shared H100.", "rev-vdW-DF2 force constants of an adsorbate by finite differences in our DFT code, 2 runs (83 atoms): 654 to 1,367 s each on 16 vCPUs (Intel Xeon)."]}